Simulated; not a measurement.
{"formula": "BaTa6O16", "space_group": "Amm2", "property": "point defect", "of": {"defect": "O vacancy", "site": ["O", "2a", 0, 0, 0.1856]}, "method": {"name": "r²SCAN supercell at one k-point, searched from several starting structures in PBEsol, corrected for its size, and set against HSE06's band edges", "program": "VASP 6.6.1, with our DFT code for the band edges and the permittivity, and pydefect 0.10.1 for the correction", "known_error": "Seven anion vacancies' levels were 0.6 eV from measured ones on average; formation energies were 0.5 eV off for Schottky and Frenkel pairs, nearly all in halides, and a like calculation of neutral oxygen vacancies was 0.8 eV off."}, "notes": ["In such a compound of Ta, HSE06's gap may be too wide as well as too narrow, and the levels' depths err with it. The edges' error also passes into the formation energies of charged states, and of those with a shallow or localised carrier.", "The remaining notes are on the crystal's structure and ground state.", "The gap in r²SCAN is typically 20 to 30% too narrow, by our tests."], "caution": "Some of these results are doubtful; see the notes after them.", "structure": {"cell": {"a": 3.882, "b": 10.283, "c": 15.124}, "sites": [["Ba", "2a", 0, 0, -0.0001], ["Ta", "2b", 0.5, 0, 0.1943], ["Ta", "2b", 0.5, 0, 0.4074], ["Ta", "4e", 0.5, 0.1852, 0.5848], ["Ta", "4e", 0.5, 0.1858, 0.8334], ["O", "2a", 0, 0, 0.1856], ["O", "2a", 0, 0, 0.4032], ["O", "2b", 0.5, 0, 0.5427], ["O", "2b", 0.5, 0, 0.8777], ["O", "4d", 0, 0.1763, 0.8515], ["O", "4d", 0, 0.1908, 0.5812], ["O", "4e", 0.5, 0.1225, 0.2944], ["O", "4e", 0.5, 0.1269, 0.0951], ["O", "4e", 0.5, 0.1504, 0.7112], ["O", "4e", 0.5, 0.1983, 0.4473]], "relaxed_in": "r²SCAN", "starting_structure": "a calculated one from the Materials Project"}, "values": {"host_band_gap_eV": 3.7, "stable_charges": [2, 1], "further_charges_may_be_stable": true, "transition_levels": [{"charges": "+2/+1", "above_valence_band_eV": null, "below_conduction_band_eV": null}], "formation_energy_with_fermi_level_at_valence_band_top_eV": {"+2": -4.73, "+1": null}, "formation_energy_with_fermi_level_in_mid_gap_eV": -1.04, "growth_for_these_energies": {"favours_the_defect": "most", "chemical_potentials_from_elements_at_0_K_eV": {"O": -4.05}, "in_equilibrium_with": ["the phases into which the crystal would decompose, in its place", "solid Ta₂O₅ (structure by analogy)", "solid BaTa₂O₆ (structure by analogy)", "solid Ba₂Ta₁₅O₃₂ from the Materials Project"]}, "opposite_growth": {"chemical_potentials_from_elements_at_0_K_eV": {"O": -1.1}, "in_equilibrium_with": ["the phases into which the crystal would decompose, in its place", "O₂ gas at 1000 K and 1 bar"], "adds_to_formation_energy_eV": 2.95}, "unpaired_electrons": {"+2": 0, "+1": 1}}, "ground_state": {"method": "r²SCAN", "program": "our DFT code", "energy_above_hull_meV_per_atom": 7, "magnetic_order": "none"}, "notes_on_the_results": {"notes": ["By its imaginary polar vibration the perfect crystal would distort at 0 K, and these numbers are for the undistorted form.", "Charges from +2 to 0 were calculated, in a supercell of 69 atoms whose images lie 9.9 Å apart. There, at one mean-value k-point, away from Γ, VASP relaxed eight defect structures with PBEsol, and then, with r²SCAN, the best at each charge that the defect held. A relaxation stops, often at its first step in the second functional, once it is predicted to gain under 4 meV more in the first or 8 meV in the second, and that gain is counted. One that runs out of steps may have up to 50 meV left. The size correction (after Kumagai and Oba) uses a static permittivity taken as 49 to over 200 by axis. In our DFT code's perturbation theory with r²SCAN a polar vibration is imaginary, at 55i cm⁻¹, so the crystal has no static permittivity of its own, and that vibration is taken as real and very soft. Of three sites it is on the one that is lowest at a charge of +2, by 0.64 and 0.67 eV in PBEsol. Its other charges were started only there, and on another site its levels may differ. Of the ten sites that O has, only three were calculated.", "Aligned by the mean electrostatic potential, HSE06's valence-band top lies 0.71 eV below r²SCAN's, and its conduction-band bottom 0.26 eV above r²SCAN's, whose gap is 2.73 eV with the supercell's settings. These values leave out spin–orbit coupling, which narrows the ground state's gap by 0.02 eV. Unless it is said below, a deep level stays put while those edges move, so its depth changes by that edge's shift.", "It isn't known whether the defect can turn negative.", "At a charge of +2, its 2 nearest Ta (at first 1.95 Å away) move about 0.15 Å outwards. At a charge of +1 the defect has the localised electron. It is shared by two Ta, which close from 4.19 to 4.01 Å and hold 33% and 16% of its orbital.", "These energies put the crystal 7 meV per atom above its competing phases of other formulas, which is within the functional's error, so it is taken as level with them, which narrows the chemical potentials' range or fixes them.", "The following capture's numbers are only for information, and aren't settled, since the energy of one of its two charges isn't. At a charge of +1 the defect can capture a hole from the valence-band top, which frees 3.37 eV. The atoms then move, by 2.7 amu^½ Å in mass-weighted distance, and give 1.02 eV to phonons, so the emission peaks at 2.35 eV. Of that relaxation, 0.32 eV is the correction for the cell's size, mostly for the ions' polarisation beyond it. The motion and its forces are only those within the cell. By the forces that set off that motion, the phonons' mean energy is 60 meV, and so the Huang–Rhys factor is 17. That makes the band 0.58 eV wide at half its height in the cold, and 0.64 eV at 300 K. The two states' parabolas cross 1.3 eV up, which is the classical barrier to capture without light. Any error in HSE06's gap passes into these energies.", "At a charge of +1 the electron is loosely trapped. In our tests such ones came out up to 1.1 eV deeper than in HSE06, so that charge's energy and levels aren't settled. Whether a charge more negative than +1 is stable isn't known, since that turns on an energy that this method can't give.", "These numbers aren't settled, and are only for information. With the Fermi level at the valence-band top, the formation energy came out at −1.36 eV at a charge of +1 and 2.33 eV or less at 0. A bound isn't a run's energy, but that of the next charge with a weakly bound carrier added. A localised carrier's energy is from an orbital of the distorted cell without it, and moves with its band edge from r²SCAN to HSE06. Counted from the valence-band top, the runs put the level (+2/+1) at 3.37 eV.", "O₂ is taken as no richer than at 1000 K and 1 bar, and all else is at 0 K. With the Fermi level less than 2.37 eV above the valence-band top its energy is below zero, so it would form until it had pushed the Fermi level back."]}, "run_times": {"this_property": ["Our DFT code, r²SCAN single point (23 atoms, 40 k-points): 15 s on 4 vCPUs (AMD EPYC).", "Our DFT code, HSE06 single point with band energies (23 atoms, 54 k-points, bands at 3 k-points): 2.7 min on 16 vCPUs (AMD EPYC).", "Our DFT code, r²SCAN single point with band energies (23 atoms, 64 k-points, bands at 4 k-points): 16 s on 4 vCPUs (AMD EPYC).", "Our DFT code, r²SCAN DFPT Γ-point phonons, permittivity and Born charges with their ground state (23 atoms, 40 k-points, further k-points of its own for the field's response): 78 s on 16 vCPUs (AMD EPYC).", "pydefect, finite-size charge corrections, 9 runs: 2 to 9 s each on 4 vCPUs (AMD EPYC), summing to 31 s.", "Its runs, timed or not, include those on the perfect crystal, and any on an element, but not those behind its hull of competing phases."]}}